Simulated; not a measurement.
{"formula": "LuVO4", "space_group": "I4_1/amd", "property": "relaxed structure and ground state", "method": {"name": "PBEsol", "program": "dft", "in_general": "The crystal is relaxed with density functional theory in a plane-wave PAW code, using PBEsol, a GGA functional, with spin. DFT starts from a learned potential's guess (PET-MAD or PET-OMat) where that lies near the starting structure, and from the starting structure too where the guess goes far. A few collinear magnetic orders are tried wherever a moment survives, and the relaxation keeps the starting symmetry unless such an order lowers it. All this is at 0 K, for perfectly ordered crystals, without zero-point energy, spin–orbit coupling, a Hubbard U or long-range dispersion forces."}, "structure": {"origin_choice": 2, "cell": {"a": 7.006, "c": 6.176}, "sites": [["Lu", "4a", 0, 0.75, 0.125], ["V", "4b", 0, 0.25, 0.375], ["O", "16h", 0, 0.0626, 0.1987]], "relaxed_in": "PBEsol", "starting_structure": "a measured one from the Crystallography Open Database", "before_relaxation": {"space_group": "I4_1/amd", "origin_choice": 2, "cell": {"a": 7.023, "c": 6.23}, "sites": [["Lu", "4a", 0, 0.75, 0.125], ["V", "4b", 0, 0.25, 0.375], ["O", "16h", 0, 0.0638, 0.2039]]}}, "values": {"volume_Å3_per_atom": 12.63, "density_g_per_cm3": 6.35, "formation_energy_eV_per_atom": -3.04, "band_gap_eV": 2.91, "least_direct_gap_eV": 2.91, "magnetic_order": "none"}, "measured": ["Measured at 298 K: a = 7.023 Å and c = 6.230 Å (Patwe et al., American Mineralogist, 2009; COD 9013518). The relaxed volume is 1.4% smaller. In the measured cell, the relaxed fractional coordinates put every atom within 0.04 Å of its measured place."], "notes_on_the_results": {"notes": ["Relaxed LuVO₄: space group I4_1/amd, 12 atoms in the primitive cell, 12.63 Å³ per atom, 6.35 g/cm³", "Neighbours: Lu has 8 O (4 at 2.24 and 4 at 2.39 Å) [distorted LuO₈ triangular dodecahedron]. V has 4 O at 1.71 Å [VO₄ tetrahedron, angles 101 to 114°]. O has 1 V at 1.71 Å and 2 Lu at 2.24 and 2.39 Å. The shortest Lu–V distance is 3.09 Å, Lu–Lu 3.83 Å and V–V 3.83 Å.", "Formation energy: −3.040 eV per atom, from hcp Lu (space group P6_3/mmc), bcc V (space group Im-3m) and O₂ molecules.", "Magnetism: no moments survive from a start with parallel spins.", "Band gap (PBEsol): 2.91 eV, direct, at Γ."]}, "run_times": {"this_calculation": ["PBEsol single point, 2 runs (12 atoms): 7 s (4×4×4 k-mesh, spin-polarised) and 34 s (256 k-points) on 4 vCPUs.", "PBEsol relaxation (12 atoms, 4×4×4 k-mesh, 7 steps): 26 s on 4 vCPUs (Intel Xeon).", "PBEsol single point with band energies, 2 runs (12 atoms, 4×4×4 k-mesh): 6 s (bands at 4 k-points) and 7 s (bands at 60 k-points) on 4 vCPUs (AMD EPYC).", "Together these used 5.3 vCPU-minutes."]}}